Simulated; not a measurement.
{"formula": "LaSc2MgCu4", "space_group": "R-3m", "property": "plasma frequency and Fermi velocity", "method": {"name": "r²SCAN", "program": "The DFT code and BoltzTraP2 26.3.1", "known_error": "In our tests on 28 metals, its plasma frequencies missed the measured ones by 13% in the median and were mostly too high, most of all in the magnets Fe and FeSn, at 1.7 and 2.6 times the measured."}, "notes": ["BoltzTraP2 interpolated the bands from 144 irreducible k-points. The sums over the Fermi surface are at 300 K, without spin–orbit coupling. The plasma frequency is Drude's, unscreened. All electrons are taken to have one mean free path λ, which isn't calculated. Correlations that make electrons heavier are left out."], "values": {"plasma_frequency_eV": 3.27, "rms_fermi_velocity_1e5_m_per_s": 3.52, "resistivity_times_mean_free_path_1e-16_ohm_m2": 16.9, "lowest_plasma_frequency_eV": 3.18, "highest_plasma_frequency_eV": 3.43, "resistivity_times_mean_free_path_along_best_axis_1e-16_ohm_m2": 15.8, "resistivity_times_mean_free_path_along_worst_axis_1e-16_ohm_m2": 17.6}, "structure": {"cell": {"a": 4.556, "c": 25.467}, "sites": [["La", "3a", 0, 0, 0], ["Sc", "6c", 0, 0, 0.2342], ["Mg", "3b", 0, 0, 0.5], ["Cu", "6c", 0, 0, 0.1205], ["Cu", "6c", 0, 0, 0.4014]], "relaxed_in": "r²SCAN", "starting_structure": "a calculated one from the Alexandria database"}, "ground_state": {"method": "r²SCAN", "program": "dft", "energy_above_hull_meV_per_atom": 86, "magnetic_order": "none"}, "notes_on_the_results": {"notes": ["The plasma frequency is 3.18 eV in the ab plane and 3.43 along c, with a root mean square of 3.27. On their own k-mesh, these sums have 0.63 states per eV and atom at the Fermi level.", "The resistivity times λ is 17.6 × 10⁻¹⁶ Ω m² in the ab plane and 15.8 along c, with a harmonic mean of 16.9."]}, "run_times": {"this_property": ["r²SCAN single point with band energies, 2 runs (8 atoms, 338 k-points): 14 s (bands at 58 k-points) and 19 s (bands at 144 k-points) on 4 vCPUs (AMD EPYC).", "r²SCAN single point with band energies (8 atoms, 338 k-points, bands at 320 k-points): 13 s on 16 vCPUs (AMD EPYC).", "BoltzTraP2, band interpolation and Boltzmann transport, 2 runs (8 atoms, 5 bands): 3 s (58 irreducible k-points) and 3 s (144 irreducible k-points) on 4 vCPUs (Intel Xeon).", "Together these used 6.1 vCPU-minutes."]}}